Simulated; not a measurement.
{"formula": "GaTiF5", "space_group": "C2/c", "property": "spin–orbit splittings at the band edges", "method": {"name": "r²SCAN with spin–orbit coupling", "program": "dft", "known_error": "In our tests on 11 semiconductors with no atom heavier than tellurium, r²SCAN's split-off energies were typically 5% under the measured ones (in Carrier and Wei, arXiv:cond-mat/0403409), while its gaps are usually too narrow, and its spin splittings have had only one test against measurement (Sakano et al., arXiv:1205.3005)."}, "notes": ["The bands, and so the gap, were made self-consistent with spin–orbit coupling, with no atom moved.", "The crystal has an inversion, which with time reversal keeps every level twofold, so no band's spins are split.", "Coordinates of k are in the reciprocal axes of the conventional cell.", "The remaining notes are on the crystal's structure and ground state.", "In our tests on five chlorides and bromides, the gap in r²SCAN with a U was up to 1.5 eV too narrow. We have tested no fluoride, whose gap may be several eV too narrow."], "caution": "The crystal's structure or ground state is in some doubt; see the notes after the results.", "values": {"r²SCAN_gap_without_the_coupling_eV": 1.87, "r²SCAN_gap_with_the_coupling_eV": 1.87, "valence_top_at": "Γ", "conduction_bottom_at": "zone-boundary point k = (1, 0, 0)", "valence_spin_splitting_meV": 0, "valence_spin_splitting_coefficient_α_eV_Å": 0, "conduction_spin_splitting_meV": 0, "conduction_spin_splitting_coefficient_α_eV_Å": 0}, "structure": {"cell": {"a": 7.821, "b": 7.557, "c": 7.439, "beta": 98.62}, "sites": [["Ga", "4e", 0, 0.4596, 0.25], ["Ti", "4a", 0, 0, 0], ["F", "4e", 0, 0.9194, 0.25], ["F", "8f", 0.0673, 0.2244, 0.0878], ["F", "8f", 0.2276, 0.063, 0.514]], "relaxed_in": "r²SCAN+U (U = 1.4 eV on Ti)", "starting_structure": "a calculated one from the Alexandria database"}, "ground_state": {"method": "r²SCAN+U", "program": "dft", "energy_above_hull_meV_per_atom": 169, "magnetic_order": "none"}, "notes_on_the_results": {"notes": ["Without the coupling, neither edge is a threefold level that lies clear of the other bands, so no split-off energy is given.", "The remaining notes are on the crystal's structure and ground state.", "The crystal's relaxation moved far from the starting structure."]}, "run_times": {"this_property": ["r²SCAN single point, 2 runs (14 atoms): 6 s (45 k-points) and 23 s (192 k-points) on 4 vCPUs (AMD EPYC).", "r²SCAN single point with band energies (14 atoms, 45 k-points, bands at 105 k-points): 8 s on 16 vCPUs (AMD EPYC).", "r²SCAN single point with band energies (14 atoms, 45 k-points, bands at 10 k-points): 8 s on 4 vCPUs (AMD EPYC).", "r²SCAN+SOC single point with band energies (14 atoms, 45 k-points, with a search for the band edges over many further k-points): 14 s on 16 vCPUs (AMD EPYC).", "Together these used 8.3 vCPU-minutes."]}}